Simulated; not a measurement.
{"formula": "Sr3CuAg2", "space_group": "Pnma", "property": "plasma frequency and Fermi velocity", "method": {"name": "r²SCAN", "program": "The DFT code and BoltzTraP2 26.3.1", "known_error": "In our tests on 28 metals, its plasma frequencies missed the measured ones by 13% in the median and were mostly too high, most of all in the magnets Fe and FeSn, at 1.7 and 2.6 times the measured."}, "notes": ["BoltzTraP2 interpolated the bands from 915 irreducible k-points. The sums over the Fermi surface are at 300 K, without spin–orbit coupling. The plasma frequency is Drude's, unscreened. All electrons are taken to have one mean free path λ, which isn't calculated. Correlations that make electrons heavier are left out."], "structure": {"cell": {"a": 12.767, "b": 4.53, "c": 12.839}, "sites": [["Sr", "4c", 0.0555, 0.25, 0.128], ["Sr", "4c", 0.216, 0.25, 0.8034], ["Sr", "4c", 0.3833, 0.25, 0.0579], ["Cu", "4c", 0.124, 0.25, 0.3736], ["Ag", "4c", 0.2978, 0.25, 0.492], ["Ag", "4c", 0.4723, 0.25, 0.8164]], "relaxed_in": "r²SCAN", "starting_structure": "a calculated one from the Alexandria database"}, "values": {"plasma_frequency_eV": 2.17, "rms_fermi_velocity_1e5_m_per_s": 3.35, "resistivity_times_mean_free_path_1e-16_ohm_m2": 38.0, "lowest_plasma_frequency_eV": 1.6, "highest_plasma_frequency_eV": 3.0, "resistivity_times_mean_free_path_along_best_axis_1e-16_ohm_m2": 21.9, "resistivity_times_mean_free_path_along_worst_axis_1e-16_ohm_m2": 61.2}, "ground_state": {"method": "r²SCAN", "program": "dft", "energy_above_hull_meV_per_atom": 25, "magnetic_order": "none"}, "notes_on_the_results": {"notes": ["The plasma frequency is 3.00 eV along b, 1.62 along c and 1.60 along a, with a root mean square of 2.17. On their own k-mesh, these sums have 0.50 states per eV and atom at the Fermi level.", "The resistivity times λ is 21.9 × 10⁻¹⁶ Ω m² along b, 58.7 along c and 61.2 along a, with a harmonic mean of 38.0."]}, "run_times": {"this_property": ["r²SCAN single point with band energies, 10 runs (24 atoms, 81 k-points): from 14 s (bands at 28 k-points) to 3.5 min (bands at 320 k-points) on 16 vCPUs, summing to 17 min.", "BoltzTraP2, band interpolation and Boltzmann transport, 5 runs (24 atoms): from 2 s (13 bands, 144 irreducible k-points) to 6 s (13 bands, 915 irreducible k-points) on 4 vCPUs (AMD EPYC), summing to 18 s.", "Together these used 4.4 vCPU-hours."]}}